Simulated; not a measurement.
{"formula": "C2H12FFeN6O8S2", "space_group": "C2/c", "property": "effective masses", "method": {"name": "r²SCAN+rVV10 without spin–orbit coupling or phonons, as the bare bands' conductivity masses, averaged over each edge's carriers at 300 K", "program": "The DFT code and BoltzTraP2 26.3.1"}, "notes": ["A carrier's mass is the harmonic mean over directions.", "The distance to the next band is the least at one k-point, among the states within 0.1 eV of the edge.", "The moments are held in their order, which a real crystal may have lost at 300 K. Another order, even of nearly the same energy, can halve or double a heavy mass.", "Values are capped at 50 mₑ. A heavier mass is only rough, and the interpolation's noise can make it far too light.", "Coordinates of k are in the reciprocal axes of the conventional cell.", "The remaining notes are on the crystal's structure and ground state.", "Without a U, the gap in r²SCAN+rVV10 of a compound with moments on an open d shell can be several times too narrow.", "r²SCAN+rVV10 can choose the wrong magnetic order, or give one to a crystal that really has none."], "caution": "Some of these results are doubtful; see the notes after them.", "values": {"electron_mass_mₑ": "over 50", "electron_masses_by_direction_mₑ": {"along c": 21, "along b": "over 50", "normal to the bc plane": "over 50"}, "electron_density_of_states_mass_mₑ": 18, "effective_density_of_conduction_states_at_300_K_per_cm3": 1.9e+21, "conduction_bottom_at": "zone-boundary point k = (0, 1, 0.5)", "distance_to_the_next_conduction_band_of_its_spin_eV": 0.06, "hole_mass_mₑ": 12, "hole_masses_by_direction_mₑ": {"along c": 5.3, "along b": 24, "normal to the bc plane": 35}, "hole_density_of_states_mass_mₑ": 13, "effective_density_of_valence_states_at_300_K_per_cm3": 1.1e+21, "valence_top_at": "zone-boundary point k = (0, 1, 0.5)", "distance_to_the_next_valence_band_of_its_spin_eV": 0.0}, "structure": {"cell": {"a": 10.88, "b": 15.784, "c": 7.032, "beta": 97.59}, "sites": [["Fe", "4a", 0, 0, 0], ["C", "8f", 0.0811, 0.3273, 0.0557], ["O", "8f", 0.123, 0.0873, 0.1152], ["O", "8f", 0.1334, 0.0813, 0.4611], ["O", "8f", 0.2077, 0.4879, 0.6971], ["O", "8f", 0.2199, 0.3347, 0.6834], ["N", "8f", 0.0187, 0.2563, 0.0059], ["N", "8f", 0.0341, 0.4015, 0.9929], ["N", "8f", 0.1896, 0.3247, 0.1666], ["H", "8f", 0.0452, 0.4036, 0.5992], ["H", "8f", 0.0673, 0.2611, 0.5666], ["H", "8f", 0.0522, 0.1988, 0.0507], ["H", "8f", 0.0873, 0.4538, 0.0197], ["H", "8f", 0.2223, 0.2688, 0.2244], ["H", "8f", 0.2325, 0.3798, 0.2086], ["S", "8f", 0.2114, 0.0856, 0.2998], ["F", "4e", 0, 0.9479, 0.25]], "relaxed_in": "r²SCAN+rVV10", "starting_structure": "a measured one from the Crystallography Open Database"}, "ground_state": {"method": "r²SCAN+rVV10", "program": "dft", "energy_above_hull_meV_per_atom": 30, "magnetic_order": "antiferromagnetic"}, "notes_on_the_results": {"notes": ["Electrons, whose edge lies at the zone-boundary point k = (0, 1, 0.5): 21.1 mₑ along c, 33000 along b and 57000 normal to the bc plane, with a harmonic mean of 63. Their density-of-states mass, with all bands and valleys, is 17.9 mₑ. At the edge's own wavevector, the next band of its spin lies 0.06 eV higher. Among the states within 0.1 eV of the edge, that vertical distance is no smaller.", "HSE06 puts the valence top at zone-boundary point k = (0, 1, 0), so the holes' masses may differ from these.", "The gap of these bands, 1.78 eV, is well under HSE06's, 3.27, but HSE06 can overstate the gaps of such compounds, so either may be the nearer."], "on_the_method": {"known_error": "We have no test on magnets or on bands as narrow as its electrons' and holes', whose masses depend strongly on the functional, and whose real carriers often hop as small polarons."}}, "run_times": {"this_property": ["r²SCAN+rVV10 single point with band energies, 5 runs (64 atoms, 72 k-points, spin-polarised): from 55 s (bands at 50 k-points) to 2.5 min (bands at 287 k-points) on 16 vCPUs (AMD EPYC), summing to 9.9 min.", "BoltzTraP2, band interpolation and Boltzmann transport (64 atoms, 24 bands, 443 irreducible k-points): 7 s on 4 vCPUs (AMD EPYC).", "Together these used 2.6 vCPU-hours."]}}